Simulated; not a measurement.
{"formula": "C12H23Al2NO", "space_group": "P-1", "property": "electric field gradients and quadrupole couplings", "method": {"name": "r²SCAN+rVV10", "program": "dft", "known_error": "In our tests on 74 crystals, 83 quadrupole couplings of various elements lay typically 10% from the measured ones, and within 25% four times in five, though small ones can be far off."}, "notes": ["The gradients are for atoms at rest. Vzz is the tensor's principal value of largest size. A coupling is the size of eQVzz/h, for the isotope's tabulated quadrupole moment Q (Stone, IAEA, INDC(NDS)-0833, 2021). A site's number counts its element's sites in the structure's order.", "Our tests had no ²H, and no ¹⁴N in a molecule. Where water or a CH₃, NH₃ or NH₄ group turns, a measured coupling is an average, and can be far smaller.", "The remaining notes are on the crystal's structure and ground state.", "In a crystal of molecules, the gap in r²SCAN+rVV10 was typically 35 to 45% narrower than by G₀W₀ in our tests."], "caution": "Some of these results are doubtful; see the notes after them.", "values": {"sites": {"N": {"Vzz_1e21_V_per_m2": 5.7, "asymmetry": 0.82, "isotope": "14N", "quadrupole_coupling_size_MHz": 2.82, "highest_NQR_line_MHz": 2.7}, "H1": {"Vzz_1e21_V_per_m2": 2.9, "asymmetry": 0.08, "isotope": "2H", "quadrupole_coupling_size_MHz": 0.2, "highest_NQR_line_MHz": 0.154}, "H2": {"Vzz_1e21_V_per_m2": 2.86, "asymmetry": 0.07, "isotope": "2H", "quadrupole_coupling_size_MHz": 0.197, "highest_NQR_line_MHz": 0.152}, "H3": {"Vzz_1e21_V_per_m2": 3.38, "asymmetry": 0.13, "isotope": "2H", "quadrupole_coupling_size_MHz": 0.234, "highest_NQR_line_MHz": 0.183}, "H4": {"Vzz_1e21_V_per_m2": 2.91, "asymmetry": 0.06, "isotope": "2H", "quadrupole_coupling_size_MHz": 0.201, "highest_NQR_line_MHz": 0.154}, "H5": {"Vzz_1e21_V_per_m2": 2.9, "asymmetry": 0.05, "isotope": "2H", "quadrupole_coupling_size_MHz": 0.2, "highest_NQR_line_MHz": 0.153}, "H6": {"Vzz_1e21_V_per_m2": 2.86, "asymmetry": 0.06, "isotope": "2H", "quadrupole_coupling_size_MHz": 0.198, "highest_NQR_line_MHz": 0.151}, "H7": {"Vzz_1e21_V_per_m2": 2.89, "asymmetry": 0.06, "isotope": "2H", "quadrupole_coupling_size_MHz": 0.2, "highest_NQR_line_MHz": 0.153}, "H8": {"Vzz_1e21_V_per_m2": 2.95, "asymmetry": 0.05, "isotope": "2H", "quadrupole_coupling_size_MHz": 0.204, "highest_NQR_line_MHz": 0.156}, "H9": {"Vzz_1e21_V_per_m2": 2.88, "asymmetry": 0.05, "isotope": "2H", "quadrupole_coupling_size_MHz": 0.199, "highest_NQR_line_MHz": 0.152}, "H10": {"Vzz_1e21_V_per_m2": 2.82, "asymmetry": 0.09, "isotope": "2H", "quadrupole_coupling_size_MHz": 0.195, "highest_NQR_line_MHz": 0.151}, "H11": {"Vzz_1e21_V_per_m2": 2.92, "asymmetry": 0.06, "isotope": "2H", "quadrupole_coupling_size_MHz": 0.202, "highest_NQR_line_MHz": 0.155}, "H12": {"Vzz_1e21_V_per_m2": 2.87, "asymmetry": 0.07, "isotope": "2H", "quadrupole_coupling_size_MHz": 0.199, "highest_NQR_line_MHz": 0.153}, "H13": {"Vzz_1e21_V_per_m2": 2.89, "asymmetry": 0.06, "isotope": "2H", "quadrupole_coupling_size_MHz": 0.2, "highest_NQR_line_MHz": 0.153}, "H14": {"Vzz_1e21_V_per_m2": 2.89, "asymmetry": 0.05, "isotope": "2H", "quadrupole_coupling_size_MHz": 0.199, "highest_NQR_line_MHz": 0.152}, "H15": {"Vzz_1e21_V_per_m2": 2.87, "asymmetry": 0.06, "isotope": "2H", "quadrupole_coupling_size_MHz": 0.199, "highest_NQR_line_MHz": 0.152}, "H16": {"Vzz_1e21_V_per_m2": 2.89, "asymmetry": 0.07, "isotope": "2H", "quadrupole_coupling_size_MHz": 0.199, "highest_NQR_line_MHz": 0.153}, "H17": {"Vzz_1e21_V_per_m2": 2.89, "asymmetry": 0.05, "isotope": "2H", "quadrupole_coupling_size_MHz": 0.2, "highest_NQR_line_MHz": 0.153}, "H18": {"Vzz_1e21_V_per_m2": 2.88, "asymmetry": 0.05, "isotope": "2H", "quadrupole_coupling_size_MHz": 0.199, "highest_NQR_line_MHz": 0.152}, "H19": {"Vzz_1e21_V_per_m2": 2.89, "asymmetry": 0.06, "isotope": "2H", "quadrupole_coupling_size_MHz": 0.2, "highest_NQR_line_MHz": 0.153}, "H20": {"Vzz_1e21_V_per_m2": 2.71, "asymmetry": 0.1, "isotope": "2H", "quadrupole_coupling_size_MHz": 0.187, "highest_NQR_line_MHz": 0.145}, "H21": {"Vzz_1e21_V_per_m2": 2.87, "asymmetry": 0.06, "isotope": "2H", "quadrupole_coupling_size_MHz": 0.198, "highest_NQR_line_MHz": 0.151}, "H22": {"Vzz_1e21_V_per_m2": 2.73, "asymmetry": 0.1, "isotope": "2H", "quadrupole_coupling_size_MHz": 0.189, "highest_NQR_line_MHz": 0.146}, "H23": {"Vzz_1e21_V_per_m2": 2.73, "asymmetry": 0.1, "isotope": "2H", "quadrupole_coupling_size_MHz": 0.188, "highest_NQR_line_MHz": 0.146}, "Al1": {"Vzz_1e21_V_per_m2": 8.35, "asymmetry": 0.1, "Vzz_axis": "towards a neighbouring O", "isotope": "27Al", "quadrupole_coupling_size_MHz": 29.6, "highest_NQR_line_MHz": 8.86}, "Al2": {"Vzz_1e21_V_per_m2": -6.16, "asymmetry": 0.71, "Vzz_axis": "at 29° to its shortest bond (to C)", "isotope": "27Al", "quadrupole_coupling_size_MHz": 21.8, "highest_NQR_line_MHz": 6.06}, "C1": {"Vzz_1e21_V_per_m2": -2.23, "asymmetry": 0.12}, "C2": {"Vzz_1e21_V_per_m2": 2.15, "asymmetry": 0.12}, "C3": {"Vzz_1e21_V_per_m2": -2.86, "asymmetry": 0.4}, "C4": {"Vzz_1e21_V_per_m2": 2.52, "asymmetry": 0.16}, "C5": {"Vzz_1e21_V_per_m2": -2.2, "asymmetry": 0.08}, "C6": {"Vzz_1e21_V_per_m2": 2.3, "asymmetry": 0.13}, "C7": {"Vzz_1e21_V_per_m2": 3.73, "asymmetry": 0.87}, "C8": {"Vzz_1e21_V_per_m2": -2.21, "asymmetry": 0.11}, "C9": {"Vzz_1e21_V_per_m2": 2.67, "asymmetry": 0.13}, "C10": {"Vzz_1e21_V_per_m2": -1.83, "asymmetry": 0.13}, "C11": {"Vzz_1e21_V_per_m2": -1.93, "asymmetry": 0.07}, "C12": {"Vzz_1e21_V_per_m2": 5.47, "asymmetry": 0.04}, "O": {"Vzz_1e21_V_per_m2": -19.3, "asymmetry": 0.69, "isotope": "17O", "quadrupole_coupling_size_MHz": 12.0, "highest_NQR_line_MHz": 3.33}}}, "structure": {"cell": {"a": 7.2, "b": 9.988, "c": 10.264, "alpha": 103.51, "beta": 96.16, "gamma": 97.33}, "sites": [["N", "2i", 0.0787, 0.4221, 0.3971], ["H", "2i", 0.0651, 0.2276, 0.5386], ["H", "2i", 0.0498, 0.5112, 0.1315], ["H", "2i", 0.1039, 0.4703, 0.3218], ["H", "2i", 0.131, 0.0891, 0.8965], ["H", "2i", 0.1338, 0.1755, 0.7658], ["H", "2i", 0.1598, -0.0067, 0.4691], ["H", "2i", 0.2365, 0.2656, 0.9312], ["H", "2i", 0.1837, 0.7129, 0.8431], ["H", "2i", 0.219, 0.4097, 0.7451], ["H", "2i", 0.2308, 0.3209, 0.1766], ["H", "2i", 0.2106, 0.8934, 0.9112], ["H", "2i", 0.2691, 0.5936, 0.2318], ["H", "2i", 0.2519, 0.7522, 0.437], ["H", "2i", 0.2983, 0.8213, 0.6139], ["H", "2i", 0.2597, 0.5193, 0.058], ["H", "2i", 0.3256, 0.0875, 0.1087], ["H", "2i", 0.4047, 0.5507, 0.779], ["H", "2i", 0.4043, 0.4025, 0.6466], ["H", "2i", 0.3939, 0.7989, 0.9465], ["H", "2i", 0.4346, 0.0468, 0.7919], ["H", "2i", 0.4609, 0.7292, 0.5299], ["H", "2i", 0.4553, 0.0768, 0.6277], ["H", "2i", 0.4914, 0.2205, 0.774], ["Al", "2i", 0.1303, 0.7554, 0.092], ["Al", "2i", 0.1854, 0.561, 0.5698], ["C", "2i", 0.1164, 0.1888, 0.8727], ["C", "2i", 0.1215, 0.1972, 0.4443], ["C", "2i", 0.1392, 0.2897, 0.3613], ["C", "2i", 0.1747, 0.0663, 0.4063], ["C", "2i", 0.1835, 0.5782, 0.133], ["C", "2i", 0.2157, 0.2496, 0.2413], ["C", "2i", 0.2462, 0.0287, 0.2855], ["C", "2i", 0.2401, 0.796, 0.9343], ["C", "2i", 0.2691, 0.1191, 0.2028], ["C", "2i", 0.3134, 0.472, 0.6972], ["C", "2i", 0.3095, 0.7314, 0.532], ["C", "2i", 0.4927, 0.8878, 0.2643], ["O", "2i", 0.2913, 0.8933, 0.245]], "relaxed_in": "r²SCAN+rVV10", "starting_structure": "a measured one from the Crystallography Open Database"}, "ground_state": {"method": "r²SCAN+rVV10", "program": "dft", "energy_above_hull_meV_per_atom": 229, "magnetic_order": "none"}, "notes_on_the_results": {"notes": ["By Löwdin's projections, Al1's p orbital along the axis of Vzz holds 0.26 electrons, and the two across it 0.49 each on average; Al2's p orbital along the axis of Vzz holds 0.53 electrons, and the two across it 0.34 each on average. These counts move charge from anions to cations, so they compare only between sites with like neighbours, and to about 0.03 electron. In our tests such counts followed large changes of a gradient, but not always those of about 10%.", "Where the asymmetry is near 1, Vzz's sign and axis say little.", "The remaining notes are on the crystal's structure and ground state.", "Its volume ends 7% smaller than in the measured structure from which it began. The calculation leaves out thermal and zero-point expansion."]}, "run_times": {"this_property": ["r²SCAN+rVV10 single point with electric field gradients (78 atoms, 60 k-points): 32 s on 16 vCPUs (Intel Xeon).", "r²SCAN+rVV10 single point (78 atoms, 60 k-points): 45 s on 16 vCPUs (AMD EPYC).", "Together these used 21 vCPU-minutes."]}}